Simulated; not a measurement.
{"formula": "LaRu4Sb12", "space_group": "Im-3", "property": "relaxed structure and ground state", "method": {"name": "PBEsol", "program": "dft", "in_general": "The crystal is relaxed with density functional theory in a plane-wave PAW code, using PBEsol, a GGA functional, with spin. DFT starts from a learned potential's guess (PET-MAD or PET-OMat) where that lies near the starting structure, and from the starting structure too where the guess goes far. A few collinear magnetic orders are tried wherever a moment survives, and the relaxation keeps the starting symmetry unless such an order lowers it. All this is at 0 K, for perfectly ordered crystals, without zero-point energy, spin–orbit coupling, a Hubbard U or long-range dispersion forces."}, "structure": {"cell": {"a": 9.267}, "sites": [["La", "2a", 0, 0, 0], ["Ru", "8c", 0.25, 0.25, 0.25], ["Sb", "24g", 0, 0.1586, 0.3407]], "relaxed_in": "PBEsol", "starting_structure": "a calculated one from the Materials Project", "before_relaxation": {"space_group": "Im-3", "cell": {"a": 9.337}, "sites": [["La", "2a", 0, 0, 0], ["Ru", "8c", 0.25, 0.25, 0.25], ["Sb", "24g", 0, 0.1586, 0.3412]]}}, "values": {"volume_Å3_per_atom": 23.41, "density_g_per_cm3": 8.36, "formation_energy_eV_per_atom": -0.374, "band_gap_eV": 0.0, "magnetic_order": "none"}, "notes_on_the_results": {"notes": ["Relaxed LaRu₄Sb₁₂: space group Im-3, 17 atoms in the primitive cell, 23.41 Å³ per atom, 8.36 g/cm³", "Neighbours: La has 12 Sb at 3.48 Å [distorted icosahedron]. Ru has 6 Sb at 2.61 Å [octahedron, angles 84 to 96°]. Sb has 2 Ru at 2.61 Å (126° apart), 2 Sb at 2.94 and 2.95 Å and 1 La at 3.48 Å.", "Formation energy: −0.374 eV per atom, from double hcp La (space group P6_3/mmc), hcp Ru (space group P6_3/mmc) and rhombohedral Sb (space group R-3m).", "Magnetism: no moments survive from a start with parallel spins.", "Band gap (PBEsol): none, so it is a metal. Its Fermi level lies about 0.7 eV below a gap of about 0.3 eV, with 1 hole between them for every 17 atoms. The density of states at the Fermi level, averaged over about 0.1 eV, is 0.50 per eV per atom."]}, "run_times": {"this_calculation": ["PBEsol single point, 4 runs (17 atoms): from 10 s (5×5×5 k-mesh, light settings) to 17 s (6×6×6 k-mesh) on 4 vCPUs (Intel Xeon), summing to 54 s.", "PBEsol relaxation (17 atoms, 5×5×5 k-mesh, 5 steps): 15 s on 16 vCPUs (Intel Xeon).", "PBEsol single point with band energies (17 atoms, 5×5×5 k-mesh, bands at 35 k-points): 23 s on 4 vCPUs (Intel Xeon).", "Together these used 9.1 vCPU-minutes."]}}